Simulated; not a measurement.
{"formula": "CuAlBr4", "space_group": "P-42c", "property": "point defect", "of": {"defect": "O on Br's site"}, "method": {"name": "r²SCAN+rVV10 supercell at one k-point, searched from several starting structures in PBEsol, corrected for its size, and set against HSE06's band edges", "program": "VASP 6.6.1, with our DFT code for the band edges and the permittivity, and pydefect 0.10.1 for the correction", "known_error": "Twenty-four acceptors' levels were 0.26 eV from measured ones on average, and mostly too deep; formation energies were 0.5 eV off for Schottky and Frenkel pairs, nearly all in halides, and a like calculation of neutral oxygen vacancies was 0.8 eV off."}, "notes": ["Charges from +1 to −1 were calculated, in a supercell of 48 atoms whose images lie 11.2 Å apart. There, at one mean-value k-point, away from Γ, VASP relaxed eleven defect structures with PBEsol, and then, with r²SCAN+rVV10, the best at each charge that the defect held. A relaxation stops, often at its first step in the second functional, once it is predicted to gain under 4 meV more in the first or 8 meV in the second, and that gain is counted. One that runs out of steps may have up to 50 meV left. The size correction (after Kumagai and Oba) uses a static permittivity of 4.6 to 5.6 by axis.", "The remaining notes are on the crystal's structure and ground state.", "r²SCAN+rVV10 puts Cu's and Ag's filled d levels too high, so such a compound's gap is typically 1 to 2 eV too narrow, and can close."], "caution": "Some of these results are doubtful; see the notes after them.", "structure": {"cell": {"a": 5.617, "c": 10.573}, "sites": [["Cu", "2e", 0, 0, 0], ["Al", "2b", 0.5, 0, 0.25], ["Br", "8n", 0.2479, 0.265, 0.6267]], "relaxed_in": "r²SCAN+rVV10", "starting_structure": "a measured one from the Crystallography Open Database"}, "values": {"host_band_gap_eV": 3.99, "stable_charges": [1, 0, -1], "transition_levels": [{"charges": "+1/0", "above_valence_band_eV": 0.37, "below_conduction_band_eV": 3.61}, {"charges": "0/-1", "above_valence_band_eV": 1.63, "below_conduction_band_eV": 2.36}], "formation_energy_with_fermi_level_at_valence_band_top_eV": {"+1": 2.36, "0": 2.74, "-1": 4.37}, "formation_energy_with_fermi_level_in_mid_gap_eV": 2.38, "growth_for_these_energies": {"chemical_potentials_from_elements_at_0_K_eV": {"O": -3.87, "Br": -0.79}, "in_equilibrium_with": ["elemental Cu", "solid AlBr₃ (structure by analogy)", "solid Al₂O₃ from the Materials Project"]}, "unpaired_electrons": {"+1": 0, "0": 1, "-1": 0}, "capture_of_a_carrier": {"charge_before": 0, "captures": "electron", "zero_phonon_line_eV": 2.35, "relaxation_energy_eV": 0.39, "mean_phonon_energy_meV": 43, "huang_rhys_factor": null, "classical_barrier_to_nonradiative_capture_eV": 2.49, "emission_peak_if_radiative_eV": 1.97, "emission_width_at_300_K_eV": 0.37}}, "ground_state": {"method": "r²SCAN+rVV10", "program": "our DFT code", "energy_above_hull_meV_per_atom": 0, "magnetic_order": "none"}, "notes_on_the_results": {"notes": ["Aligned by the mean electrostatic potential, HSE06's valence-band top lies 1.06 eV below r²SCAN+rVV10's, and its conduction-band bottom 0.22 eV above r²SCAN+rVV10's, whose gap is 2.70 eV with the supercell's settings. Unless it is said below, a deep level stays put while those edges move, so its depth changes by that edge's shift.", "At a charge of −1, it has 1 Al at 1.66 Å and 1 Cu at 1.79 Å, where Br had 1 Al at 2.32 Å and 1 Cu at 2.44 Å, and lies 0.4 Å off the site, and one Cu atom has moved 1.3 Å towards the defect's site. At a charge of 0, with one unpaired electron and 64% of the atoms' spin on one Cu and one O, it has 1 Al at 1.68 Å and 1 Cu at 1.80 Å, where Br had 1 Al at 2.32 Å and 1 Cu at 2.44 Å, and lies 0.6 Å off the site. At a charge of +1, it has 1 Al at 1.68 Å and 1 Cu at 1.80 Å, where Br had 1 Al at 2.32 Å and 1 Cu at 2.44 Å, and lies 0.6 Å off the site.", "By these energies the crystal can't form from Br₂ at 1000 K and 1 bar (−1.08 eV for Br), so the growth that needs the least of that gas is taken, whether or not it is the best.", "At a charge of 0 the defect can capture an electron from the conduction-band bottom, which frees 2.35 eV. The atoms then move, by 7.0 amu^½ Å in mass-weighted distance, and give 0.39 eV to phonons, so the emission peaks at 1.97 eV. Of that relaxation, 0.13 eV is the correction for the cell's size, mostly for the ions' polarisation beyond it. The motion and its forces are only those within the cell. By the forces that set off that motion, the phonons' mean energy is 43 meV, and so the Huang–Rhys factor is 9.1. That makes the band 0.30 eV wide at half its height in the cold, and 0.37 eV at 300 K. The two states' parabolas cross 2.5 eV up, which is the classical barrier to capture without light. Any error in HSE06's gap passes into these energies. Stiff modes rule the phonons' mean energy, and far softer ones the atoms' motion, so that Huang–Rhys factor can't be trusted. In our tests in GaN, this method's emission peaks were 0.15 to 0.9 eV too low.", "The level (+1/0) lies inside r²SCAN's own valence band, and would leave the gap if it moved with that edge to HSE06's. Only the nearest neighbours are listed, so longer bonds may be left out. HSE06 often makes so wide a gap too narrow, by a few tenths of an eV or, in the widest, by over 2 eV, so levels may lie further from one edge or both than is given, and one just inside the true gap may be missed. The edges' error also passes into the formation energies of charged states, and of those with a shallow or localised carrier."]}, "run_times": {"this_property": ["Our DFT code, r²SCAN single point, 2 runs (12 atoms): 8 s (36 k-points) and 15 s (128 k-points) on 4 vCPUs (AMD EPYC).", "Our DFT code, r²SCAN single point with band energies, 3 runs (12 atoms): from 6 s (36 k-points, bands at 6 k-points) to 17 s (36 k-points, bands at 43 k-points) on 4 vCPUs (AMD EPYC), summing to 37 s.", "Our DFT code, HSE06 single point with band energies (12 atoms, 32 k-points, bands at 1 k-point): 52 s on 16 vCPUs (AMD EPYC).", "Our DFT code, r²SCAN DFPT Γ-point phonons, permittivity and Born charges with their ground state (12 atoms, 75 k-points, further k-points of its own for the field's response): 38 s on 16 vCPUs (AMD EPYC).", "pydefect, finite-size charge corrections, 11 runs: 2 to 3 s each on 4 vCPUs, summing to 24 s.", "Its runs, timed or not, include those on the perfect crystal, and any on an element, but not those behind its hull of competing phases."]}}